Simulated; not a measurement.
{"formula": "SrF2", "space_group": "Fm-3m", "property": "quasiparticle band gap", "method": {"name": "G₀W₀ from r²SCAN, without phonons or spin–orbit coupling, but for the values that name the coupling", "program": "dft", "known_error": "In our tests on 11 crystals to which it gave over 7 eV, G₀W₀ from r²SCAN missed the measured band gap by 0.45 eV on average and by up to 0.9, and was too wide in all five oxides and too narrow in three of four fluorides."}, "notes": ["For the gap with spin–orbit coupling, each band edge is moved as the coupling moves it in r²SCAN.", "Excitons absorb light below this gap: in our calculations on halides by 0.1 eV in a network with a narrow gap, as in PbI₂, and by 0.5 to 2.3 eV where the gap is wide or the complexes are separate, as in NaCl, LiF and Cs₂TiBr₆.", "The DFT code gives the quasiparticle levels, and our own scripts extrapolate them in plane waves and k-points and interpolate them onto a denser mesh of k-points."], "values": {"band_gap_eV": 11.09, "gap_type": "indirect", "valence_top_at": "X", "conduction_bottom_at": "Γ", "least_direct_gap_eV": 11.2, "least_direct_gap_at": "Γ", "numerical_error_eV": 0.09, "quasiparticle_weight_at_valence_top": 0.81, "quasiparticle_weight_at_conduction_bottom": 0.9, "gap_between_the_same_states_in_r²SCAN_eV": 7.6, "gap_between_the_same_states_with_bare_exchange_eV": 18.7, "band_gap_with_spin_orbit_eV": 11.09, "gap_type_with_spin_orbit": "indirect, but nearly direct", "least_direct_gap_with_spin_orbit_eV": 11.17}, "structure": {"cell": {"a": 5.791}, "sites": [["Sr", "4a", 0, 0, 0], ["F", "8c", 0.25, 0.25, 0.25]], "relaxed_in": "r²SCAN", "starting_structure": "a calculated one from the Materials Project"}, "ground_state": {"method": "r²SCAN", "program": "dft", "energy_above_hull_meV_per_atom": 0, "band_gap_eV": 7.6, "magnetic_order": "none"}, "notes_on_the_results": {"notes": ["On 128 k-points, with the screening and the empty bands cut off at 100 eV, G₀W₀'s gap is an unconverged 10.29 eV. Extrapolating the mesh, from 64 and 128 points, changes that by −0.01 eV. Extrapolating the basis, by runs with harder PAW files and cutoffs of up to 600 eV on a coarser mesh, changes it by +0.81 eV. The numerical error is about ±0.09 eV, mostly from the basis.", "Spin–orbit coupling changes r²SCAN's gap by under 0.02 eV.", "The remaining notes are on the crystal's structure and ground state.", "The crystal's relaxation began in space group Pnma with 12 atoms in the primitive cell, and ended within 0.03 Å of the higher symmetry of space group Fm-3m."]}, "run_times": {"this_property": ["G₀W₀@r²SCAN quasiparticle energies with their ground state, 6 runs (3 atoms): from 4 s (2×2×2 k-mesh, 122 bands, 100 eV screening cutoff) to 37 s (2×2×2 k-mesh, 1,632 bands, 600 eV screening cutoff) on 4 vCPUs (AMD EPYC), summing to 72 s.", "r²SCAN+SOC single point with band energies (3 atoms, 6×6×6 k-mesh, with a search for the band edges over many further k-points): 5 s on 4 vCPUs (AMD EPYC).", "Together these used 5.1 vCPU-minutes."]}}